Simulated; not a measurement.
{"formula": "TmNi4Au", "space_group": "F-43m", "property": "surface energy and work function", "of": {"face": "(1 0 0)", "terminations": ["Au, with 2 Ni at 0.86 Å beneath it as cut", "2 Ni, with Tm at 0.85 Å beneath it as cut"]}, "method": {"name": "r²SCAN on a slab", "program": "our DFT code", "known_error": "In our r²SCAN tests on four faces of Fe and Ni, work functions were 0.25 to 1.0 eV too low, and Fe's mean surface energy matched measurement; other magnets' are untested."}, "notes": ["The slab was started in the crystal's magnetic order, and no other was tried at the face.", "The surface stress is rough: in our test on one face of a metal, it went from 0.8 to 1.9 N/m with the mesh and the thickness.", "The moments are sizes, for each element's outermost atoms, however deep those lie. Each is within a sphere whose radius is about 0.4 of its atom's shortest bond, so a change in that bond at the face changes the value by that alone.", "The cut breaks 25.5 Ni–Au (2.85 Å), 17.0 Ni–Ni (2.44 Å), 17.0 Tm–Ni (2.85 Å) and 8.5 Tm–Au (2.97 Å) bonds per nm², for the two new faces together.", "The slab's two sides differ, so its energy and stress are their means, and any pair of numbers is in the order of the terminations.", "The slab is bare and stoichiometric. A learned potential (PET-OMat) chose its cut and starting positions, from which r²SCAN relaxed it, with its middle held. A reconstruction may have been missed, and no other thickness was tried.", "The values leave out spin–orbit coupling.", "The remaining notes are on the crystal's structure and ground state.", "Tm is calculated as trivalent, with its 4f electrons held in the core, so their moment and levels are left out. Its PAW file is pslibrary's, regenerated with an added f projector that was set by agreement with VASP.", "The ground state's values with spin–orbit coupling are our DFT code's without it, plus the changes that VASP finds in r²SCAN, since our DFT code can't add it with our PAW files that hold 4f electrons in the core."], "caution": "The crystal's structure or ground state is in some doubt; see the notes after the results.", "values": {"mean_surface_energy_J_per_m2": 2.09, "work_function_eV": [4.89, 4.41], "mean_tensile_surface_stress_averaged_over_directions_N_per_m": 1.4, "outer_atoms_move_out_from_slab_middle_A": [{"Au": -0.21}, {"Ni": -0.09}], "moment_within_spheres_of_topmost_atoms_μB": [{"Ni": 0.65}, {"Ni": 0.54}], "their_moment_within_spheres_in_the_crystal_μB": [{"Ni": 0.4}, {"Ni": 0.4}]}, "structure": {"cell": {"a": 6.867}, "sites": [["Tm", "4a", 0, 0, 0], ["Ni", "16e", 0.6242, 0.6242, 0.6242], ["Au", "4c", 0.25, 0.25, 0.25]], "relaxed_in": "r²SCAN", "starting_structure": "a calculated one from the Materials Project", "slab": {"atoms": 18, "thickness_A": 10.3, "surface_cell": {"a": 4.86, "b": 4.86, "gamma": 90.0}}}, "ground_state": {"method": "r²SCAN", "program": "our DFT code", "energy_above_hull_meV_per_atom": 7, "magnetic_order_without_4f_moments": "ferromagnetic"}, "notes_on_the_results": {"notes": ["Another cut of this face gives 2.03 J/m².", "The remaining notes are on the crystal's structure and ground state.", "DFT often gives a metal weak moments, outside its 4f shells, that the real one lacks, so this one's may not be real. In the real crystal, ordered 4f spins can induce such weak moments, and set their order."]}, "run_times": {"this_property": ["The learned potential PET-OMat, first guess at the structure, which DFT may not use (6 atoms): 6 s on 4 vCPUs (Intel Xeon).", "The learned potential PET-OMat, screening and relaxations of candidate slabs, 3 runs (at most 96 atoms): from 26 s (1 face) to 2.6 min (7 faces) on 16 vCPUs, summing to 3.8 min.", "Our DFT code, r²SCAN relaxation in a fixed cell, 5 runs (spin-polarised, cell with vacuum): from 63 s (18 atoms, 64 k-points, 4 steps) to 4.2 min (30 atoms, 48 k-points, 4 steps) on 16 vCPUs (Intel Xeon), summing to 14 min.", "Our DFT code, r²SCAN single point, 7 runs (spin-polarised): from 54 s (18 atoms, 144 k-points, cell with vacuum) to 5.0 min (30 atoms, 96 k-points, cell with vacuum) on 16 vCPUs (Intel Xeon), summing to 21 min.", "Our DFT code, r²SCAN single point, 2 runs (6 atoms, spin-polarised): 86 s (2,448 k-points) and 97 s (2,736 k-points) on 4 vCPUs (AMD EPYC).", "Together these used 11 vCPU-hours.", "These runs were for 5 cuts of its faces together."]}}